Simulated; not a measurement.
{"formula": "RhPaTe2", "space_group": "P2_1/m", "property": "orbital make-up of the electronic states", "method": {"name": "r²SCAN+rVV10, with Löwdin's projections of the states", "program": "our DFT code", "known_error": "In our tests on 61 crystals, our DFT code and VASP agreed within 0.05 eV on a centre and 1 point on a share nine times in ten, but another choice of orbitals often changes a share by 10 to 60% of itself, and typically moves a centre by 0.1 eV, or by 0.3 for an early metal's d and 0.7 for a metal's p."}, "notes": ["Our DFT code projects the states on free atoms' orbitals, made orthogonal by Löwdin's method, and our own script averages over energy, so counts and shares are approximate.", "A shell's centre is the mean energy of the middle 80% of its filled states, over all its element's atoms, and its marks are the means around their 10% and 90% points. Its count includes its share of the bonds, so a formally empty shell has one too.", "Energies are from the valence-band top, and states are counted down to −12 eV, or −17 for Pa 6d, Te 5s and Te 5p. A shell may have gaps between its marks, so its centre is a mean and needn't be a level. Weight in a distant band can pull a mark far out, and the centre too.", "In reality the 5f states of Pa are much changed by spin–orbit coupling and by correlation, which are left out, so their figures are only a rough guide.", "The shares of the highest filled and the lowest empty state are means over any states that are degenerate with them. Those within 0.3 eV can differ, since a flatter band nearby can outweigh that state.", "The rest of the states lies in shells that aren't named, such as most elements' outer s, or in no orbital, as between the atoms. Most metals' empty p shells aren't projected on, so their neighbours' counts and shares take in part of that weight.", "The d shell of Pa is wide enough to take in part of the neighbours' states, so its weight in the filled states can be too high.", "These states are calculated without spin–orbit coupling, which would split Te 5p.", "The remaining notes are on the crystal's structure and ground state.", "Few compounds of Pa have been made, so a missing competing phase is likelier than usual."], "caution": "The crystal's structure or ground state is in some doubt; see the notes after the results.", "values": {"filled_shells": {"Rh 4d": {"electrons_per_atom": 8.1, "centre_eV": -3.28, "lower_mark_eV": -4.6, "upper_mark_eV": -1.3}, "Pa 6d": {"electrons_per_atom": 2.9, "centre_eV": null, "lower_mark_eV": null, "upper_mark_eV": -1.1}, "Pa 5f": {"electrons_per_atom": 1.7, "centre_eV": -1.69, "lower_mark_eV": -3.9, "upper_mark_eV": -0.4}, "Te 5s": {"electrons_per_atom": 1.7, "centre_eV": -11.14, "lower_mark_eV": -11.7, "upper_mark_eV": -7.0}, "Te 5p": {"electrons_per_atom": 4.1, "centre_eV": -2.69, "lower_mark_eV": -4.7, "upper_mark_eV": -0.9}}, "shares_within_0.3_eV_of_the_valence_band_top_percent": {"Pa 5f": 54, "Te 5p": 28, "Rh 4d": 9, "Pa 6d": 5, "the rest": 4}, "shares_within_0.3_eV_of_the_conduction_band_bottom_percent": {"Pa 5f": 80, "Pa 6d": 9, "Te 5p": 4, "Rh 4d": 4, "the rest": 3}, "shares_of_the_highest_filled_state_percent": {"Pa 5f": 68, "Te 5p": 23, "Rh 4d": 5, "Pa 6d": 1, "the rest": 3}, "shares_of_the_lowest_empty_state_percent": {"Pa 5f": 75, "Pa 6d": 15, "Te 5p": 2, "Rh 4d": 2, "the rest": 5}}, "structure": {"cell": {"a": 4.066, "b": 7.382, "c": 7.74, "beta": 87.95}, "sites": [["Rh", "2e", 0.4402, 0.25, 0.8898], ["Pa", "2a", 0, 0, 0], ["Te", "2e", 0.5334, 0.25, 0.2293], ["Te", "2e", 0.9556, 0.25, 0.6607]], "relaxed_in": "r²SCAN+rVV10", "starting_structure": "a calculated one from the Open Quantum Materials Database"}, "ground_state": {"method": "r²SCAN+rVV10", "program": "our DFT code", "energy_above_hull_meV_per_atom": 33, "magnetic_order": "none"}, "notes_on_the_results": {"notes": ["Part of Pa 6d lies far down, among the s bands, which pull its lower mark down to −8.9 eV, and can pull its centre too, which comes out at −3.54 eV, so neither is given as a value.", "The remaining notes are on the crystal's structure and ground state.", "In r²SCAN+rVV10, a gap as narrow as this crystal's is often half the real one, or less."]}, "run_times": {"this_property": ["Our DFT code, r²SCAN+rVV10 single point with density of states (8 atoms, 112 k-points, 784-point k-mesh for the density of states): 53 s on 16 vCPUs (Intel Xeon)."]}}